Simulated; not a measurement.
{"property": "capture of carriers at a defect's level", "host": "β-Si₃N₄", "formula": "Si3N4", "space_group": "P6_3/m", "defect": "Au on a site of Si", "symbol": "Au_Si", "level": "(+1/0)", "series": ["Capture at the levels of Au_Si in β-Si₃N₄", "Capture at the (+1/0) level of Au_Si in β-Si₃N₄, alone and with a neighbouring defect", "Capture at the (+1/0) level of defects on a site of Si in β-Si₃N₄", "Capture at the (+1/0) level of Au on a cation's site, in several hosts"], "method": "Every value is calculated by DFT, and not measured, in our plane-wave PAW DFT code. Each is under its method's name: the screened hybrid HSE06; DD-r²SCAN, which is r²SCAN with a share of 1/ε∞ = 0.248 of unscreened exact exchange; the middle-range hybrid HISS; or plain r²SCAN, whose gap is too narrow. The cell has 168 sites, on r²SCAN's lattice, with one mean-value k-point and smooth cutoffs centred on 480 eV (HSE06 and HISS) and 510 eV (DD-r²SCAN and r²SCAN). Each charge's start came from a search of many sites, shapes and spins in r²SCAN and HSE06. HSE06 relaxed those starts. To find two states that a downhill path joins, one charge's structure is then given the other charge and relaxed. Each method relaxed both states at those spins, and followed each along the line through the minima, with closed shells kept unpolarised. Lower electronic states were searched for at both minima's structures, and not at the other points. The points take a looser SCF tolerance than the default, which moved a test's energy by under 0.2 meV. Where the carrier leaves its orbital on the defect, the difference of the two curves is extended as a straight line. Levels have Kumagai and Oba's correction (Phys. Rev. B 89, 195205), and count from that method's own band edges. The ions beyond the cell are added, as a second vibration that a point charge displaces, to the relaxation energies, Huang–Rhys factors, light, barriers and cross-sections. Cross-sections follow Alkauskas, Yan and Van de Walle (Phys. Rev. B 90, 075202), on each method's anharmonic curves. All take HSE06's electron–phonon coupling with the bands within 26 meV of the edge, uncorrected for the cell's charge, and a point charge's Sommerfeld factor at HSE06's harmonic mean mass. That analysis is by our own code. There is no spin–orbit coupling, dispersion term, vibrational entropy or narrowing of the gap by vibrations.", "lab_check": {"result": "This kind missed most of the marks that were set before it was compared with measurements. Only its levels passed. The figures are HSE06's, mostly for Si, Ge and GaN, and no gate oxide or silicon nitride was checked.", "levels": "Passed in HSE06 and DD-r²SCAN, and missed in the other two. 55 of 57 were found, and missed by 0.13 eV on average (10% of the gap), and by up to 0.67. DD-r²SCAN's missed by 0.13, HISS's by 0.18 and r²SCAN's by 0.28. Differences within a host missed by 0.14 eV, which is 90% of their mean size, though those over 0.2 eV had the right sign in 93% of pairs. The only three in oxides (Ga₂O₃ and ZnO) were all about 0.4 eV too shallow (34 to 71% of their depth). HSE06's gaps of GaN and AlN are 8% too narrow, and the other hybrids' 5 to 16% too wide. Oxides' gaps may be further off.", "relaxation_energies": "Missed. 20 were too large by 0.17 eV on average (53% of the measured mean), as an offset and not a factor, and the other hybrids' were larger still. In GaN about 0.07 eV of that comes from how the measured ones are defined. Changes within a host were good to 28%, and those over 0.1 eV had the right sign in 96% of pairs. Ten phonon energies were 37% too low, largely as they leave out the ions beyond the cell.", "light": "Missed. All 16 energies were too low, by 0.45 eV on average (17%; DD-r²SCAN's missed by 12% and HISS's by 11%) and by up to 1.3 in ZnO, though changes over 0.2 eV within a host all had the right sign. Ten widths in GaN were within 11% on average, but their order was unreliable.", "cross_sections": "Missed badly. 30 of 44 got a value. The 16 that release under three times their relaxation energy were off by a median factor of 10, and by up to 10⁵. The other 14 were off by a median factor of about 6,000, and by up to 10¹⁰ or more, nearly all too low, as were all 7 at attractive centres.", "barriers": "Missed. The cross-sections' own had a value for only 11, which missed by 0.02 eV on average, or as much as their size. Of the 16 classical barriers on the curves, 8 were under 0.1 eV, and the rest were 0.12 to 2.3 eV. So a high barrier or a small cross-section here doesn't show that the real capture is slow."}, "known_error": "A random sample, of 69 levels of 25 defects, was repeated in HSE06 in a cell about twice as large, at one k-point. In gaps over 2 eV the levels moved by 0.3% of the gap on average, the relaxation energies by 1.5% of their mean and the barriers by 5% of theirs. In narrower gaps those were 1.3%, 7% and 27%, the last mostly in a few cases. Cross-sections typically moved under twofold, but at worst by over 10⁵ (in Ge). By the later, fuller set of those repeats, about one in nine distances between the minima, and one in seven Huang–Rhys factors, moved by 10% or more. Searching 26 crossings in all coordinates changed their barriers by about 20% of their mean, and lowered 5 by over 0.1 eV. In a small cell, VASP's HSE06 repeated 172 sums of the two relaxation energies to 0.3% of their mean in the wider gaps, and to 0.5% in the narrower. In one more it ended in another electronic state, and was 55% higher. A barrier that rests on an extended curve is rough. Searching 47 defects again, with three times the random moves, found a state that was over 0.1 eV lower at 5 of their 154 stable charges (3%), all in oxides.", "definitions": "Q is the mass-weighted distance along the straight line from the higher charge's minimum (x = 0) to the lower's (x = 1). A charge's relaxation energy is its energy at the other's structure above its own minimum. Its phonon energy is from the cell's curvature along Q about that minimum, and its Huang–Rhys factor counts the phonons in its relaxation. A barrier on the curves is the least classical energy at which the two states meet, with the carrier at its band's edge. Tunnelling or a crossing off the line can make a real activation energy far lower, and a repulsive centre's field adds to it. Marcus's is (released − λ)²/4λ, for the mean relaxation energy λ, where the two are within twofold. A capture is inverted if it releases more than the final charge's relaxation energy. Light's energies are vertical ones, between the level and that band's edge. They're given where they lie in the gap and both charges keep the carrier on the defect, and don't show that it glows. A width is at half height, for a Gaussian. It takes one vibration along the line for all those in the cell, and so is narrower than they would give wherever soft and stiff ones both take part. A cross-section is for direct capture by many phonons alone, into one final structure, and is the coefficient over √(3kT/m), with the density-of-states mass. It leaves out capture through excited or hydrogen-like states, other vibrations, Auger capture and light, so a real one can be far larger. The carrier is taken to be in its band, though many oxides trap holes by themselves. A host's atom between the sites, with an empty site beside it, has sometimes just swung aside by about 1 Å, with its bonds whole. A small v is a vacancy.", "notes_with_values_in_HSE06_unless_they_name_another_method": ["Some of these results are doubtful; see the notes after them."], "band_gap_eV": {"HSE06": 5.77, "DD-r²SCAN": 6.95, "HISS": 6.62, "r²SCAN": 4.99}, "level_above_valence_band_eV": {"HSE06": 0.35, "DD-r²SCAN": 0.85, "HISS": 0.67, "r²SCAN": 0.01}, "distance_between_the_minima_u½Å": {"HSE06": 1.08, "DD-r²SCAN": 0.96, "HISS": 0.95, "r²SCAN": 1.0}, "longest_move_of_an_atom_Å": {"HSE06": 0.13, "DD-r²SCAN": 0.09, "HISS": 0.09, "r²SCAN": 0.08}, "part_of_each_relaxation_energy_from_ions_beyond_the_cell_eV": 0.21, "states": [{"charge": 1, "net_spin_μB": 2, "structure_in_HSE06": "One Au lies 0.38 Å from a 4-fold site of Si, with 4 N at 1.94 to 2.14 Å.", "relaxation_is_a_rough_one_from_an_extended_curve_in": "r²SCAN", "relaxation_energy_eV": {"HSE06": 0.5, "DD-r²SCAN": 0.58, "HISS": 0.62, "r²SCAN": 0.36}, "phonon_energy_meV": {"HSE06": 48, "DD-r²SCAN": 58, "HISS": 62, "r²SCAN": 37}, "Huang_Rhys_factor": {"HSE06": 7.8, "DD-r²SCAN": 8.0, "HISS": 8.3, "r²SCAN": 5.8}}, {"charge": 0, "net_spin_μB": 1, "structure_in_HSE06": "One Au lies 0.39 Å from a 4-fold site of Si, with 4 N at 1.95 to 2.14 Å.", "relaxation_energy_eV": {"HSE06": 0.63, "DD-r²SCAN": 0.66, "HISS": 0.71, "r²SCAN": 0.42}, "phonon_energy_meV": {"HSE06": 56, "DD-r²SCAN": 66, "HISS": 70, "r²SCAN": 43}, "Huang_Rhys_factor": {"HSE06": 9.1, "DD-r²SCAN": 8.5, "HISS": 8.7, "r²SCAN": 6.5}}], "electron_capture": {"reaction": "Au_Si(+1) + e⁻ → Au_Si(0)", "centre": "attractive", "energy_released_eV": {"HSE06": 5.42, "DD-r²SCAN": 6.1, "HISS": 5.95, "r²SCAN": 4.97}, "barrier_rests_on_an_extended_curve_in": "HSE06, DD-r²SCAN, HISS and r²SCAN", "barrier_on_the_curves_eV": {"HSE06": "over 1.4", "DD-r²SCAN": "over 2.5", "HISS": "over 2.5", "r²SCAN": "over 2.5"}, "Marcus's_barrier_eV": {"HSE06": "over 2.5", "DD-r²SCAN": "over 2.5", "HISS": "over 2.5", "r²SCAN": "over 2.5"}, "emitted_light_eV": {"HSE06": 4.79, "DD-r²SCAN": 5.44, "HISS": 5.25, "r²SCAN": 4.56}, "its_width_at_0_K_eV": {"HSE06": 0.53, "DD-r²SCAN": 0.56, "HISS": 0.59, "r²SCAN": 0.45}, "absorbed_light_that_frees_the_carrier_eV": {"DD-r²SCAN": 6.68, "HISS": 6.58}, "doubts_on_the_cross_section": "An attractive centre often captures much faster through its hydrogen-like states.", "direct_multiphonon_cross_section_at_300_K_cm²": {"DD-r²SCAN": "under 1e-24", "HISS": "under 1e-24", "r²SCAN": "under 1e-24"}, "in_HSE06": {"coupling_eV_per_u½Å": 0.036, "coupling_taken_at": "Au_Si(0)", "Sommerfeld_factor_at_300_K": 14.0}}, "hole_capture": {"reaction": "Au_Si(0) + h⁺ → Au_Si(+1)", "centre": "neutral", "energy_released_eV": {"HSE06": 0.35, "DD-r²SCAN": 0.85, "HISS": 0.67, "r²SCAN": 0.01}, "barrier_on_the_curves_eV": {"HSE06": 0.01, "DD-r²SCAN": 0.04, "HISS": 0.0, "r²SCAN": 0.09}, "Marcus's_barrier_eV": {"HSE06": 0.02, "DD-r²SCAN": 0.02, "HISS": 0.0, "r²SCAN": 0.09}, "emitted_light_eV": {"DD-r²SCAN": 0.28}, "absorbed_light_that_frees_the_carrier_eV": {"HSE06": 0.98, "DD-r²SCAN": 1.51, "HISS": 1.38, "r²SCAN": 0.43}, "direct_multiphonon_cross_section_at_300_K_cm²": {"HSE06": 5e-15, "DD-r²SCAN": 2.7e-15, "HISS": 4.6e-15, "r²SCAN": 2.7e-16}, "its_range_among_the_hybrids_in_decades": 0.3, "in_HSE06": {"coupling_eV_per_u½Å": 0.045, "coupling_taken_at": "Au_Si(+1)", "Sommerfeld_factor_at_300_K": 1.0, "coefficient_at_300_K_cm³_per_s": 5.7e-08, "cross_section_cm²": {"150 K": 7.4e-15, "450 K": 3.7e-15}, "its_activation_energy_near_300_K_eV": -0.02}}, "agreement_between_methods": {"the_level_lies": {"in the gap's lower half": "HSE06, DD-r²SCAN, HISS and r²SCAN"}, "the_lower_barrier_on_the_curves_is": {"the hole's": "DD-r²SCAN, HISS and r²SCAN"}, "the_electron's_capture_is": {"inverted": "HSE06, DD-r²SCAN, HISS and r²SCAN"}, "the_hole's_capture_is": {"not inverted": "HSE06 and r²SCAN", "inverted": "DD-r²SCAN and HISS"}, "range_of_λ_among_the_hybrids_as_percent_of_its_mean": 16}, "atoms_in_HSE06": {"orbital_that_takes_the_carrier": "By Löwdin's projections at x = 0.5 and one k-point, which can make like atoms differ, it has 39% on N1 (mostly p), 14% on N6 (mostly p), 11% on Au1 (mostly d) and 7% on N4 (mostly p), and 5% on the half of the atoms that is furthest from the defect.", "bonds_and_near_distances_that_change_most_Å_from_+1_to_0": ["N1–N6 2.50 → 2.71", "N1–N4 3.14 → 3.27", "Si2–N1 1.763 → 1.681", "Si1–N1 1.769 → 1.697", "N5–Au1 2.617 → 2.570", "Si3–N6 1.770 → 1.738", "N2–Au1 1.958 → 1.989", "Si4–N6 1.760 → 1.733"], "columns": "atom | place at x = 0, in Å from the defect's middle | move to x = 1, in Å | moments at x = 0 and 1, in μB | Bader charges likewise", "nearest_atoms": ["Au1 | 0.00 0.00 0.00 | -0.02 -0.02 -0.03 | 0.36 0.29 | 1.03 1.00", "N1 | -1.79 -0.46 -0.58 | -0.07 -0.01 0.11 | 0.48 0.06 | -1.58 -1.90", "N2 | 1.27 0.04 1.49 | 0.00 -0.01 -0.01 | 0.02 0.01 | -1.93 -1.99", "N3 | -0.21 2.02 -0.17 | 0.00 -0.01 -0.01 | 0.12 0.09 | -1.81 -1.86", "N4 | 1.07 -0.18 -1.85 | 0.01 0.00 -0.01 | 0.36 0.31 | -1.88 -1.92", "N5 | -0.08 -2.61 -0.20 | -0.01 0.02 0.00 | 0.02 0.02 | -2.25 -2.23", "Si1 | -1.80 -2.21 -0.28 | -0.03 0.05 0.02 | 0.03 0.01 | 3.18 3.19", "Si2 | -3.06 0.73 -0.27 | 0.02 -0.02 0.01 | 0.03 0.01 | 3.19 3.20", "Si3 | 0.12 0.30 -3.16 | -0.01 -0.01 0.00 | 0.04 0.03 | 3.19 3.19", "N6 | -1.51 -0.40 -3.06 | 0.02 0.00 -0.08 | 0.20 0.00 | -2.21 -2.38", "Si4 | -1.71 -2.15 -3.14 | 0.00 0.03 0.00 | 0.01 0.00 | 3.19 3.19"]}, "curves_in_HSE06": {"columns": "x | Q in u½Å | the cell's energy in eV above its own minimum, of Au_Si(+1) | of Au_Si(0). Brackets mark a point that the curve leaves out, as one charge's electrons are changing their state there or before it, and a dash one that wasn't obtained.", "points": ["-2.69 | -2.91 | (2.566) | –", "-2.00 | -2.16 | 1.410 | –", "-1.33 | -1.44 | 0.611 | –", "-0.67 | -0.72 | 0.149 | (0.949)", "0.00 | 0.00 | 0.000 | 0.420", "0.25 | 0.27 | 0.020 | 0.241", "0.50 | 0.54 | 0.077 | 0.108", "0.75 | 0.81 | 0.171 | 0.027", "1.00 | 1.08 | 0.297 | 0.000", "1.57 | 1.70 | (0.677) | 0.141", "2.18 | 2.36 | – | 0.599", "2.80 | 3.03 | – | 1.396", "3.46 | 3.75 | – | 2.592"]}, "host_crystal": {"primitive_cell_Å": ["0.0000 0.0000 -2.9061", "3.8027 -6.5865 0.0000", "-7.6055 0.0000 0.0000"], "supercell_matrix": [[0, 2, 1], [0, 1, -1], [-4, -1, 0]], "nearest_image_Å": 13.2, "means_over_directions_in_r²SCAN": {"optical_permittivity": 4.02, "static_permittivity": 7.75, "mean_longitudinal_optical_phonon_meV": 130}, "masses_of_one_band_and_valley_in_HSE06": {"electron": {"density_of_states": 0.71, "harmonic_mean": 0.47}, "hole": {"density_of_states": 1.0, "harmonic_mean": 0.96}}}, "notes_on_the_results": {"notes_with_values_in_HSE06_unless_they_name_another_method": ["In the search for starts Au_Si(0) had another spin within 0.1 eV, so its spin is undecided."]}, "run_times": ["HSE06 relaxation and search for lower electronic states in our DFT code, 3 runs (168 atoms): 26 to 31 s each on one H100.", "HSE06 in our DFT code: both charges' relaxations, the points of both curves, and the searches for lower electronic states (168 atoms): 173 s on one H100.", "HSE06 relaxation of the perfect supercell, and band edges in the primitive cell, in our DFT code (168 atoms): 27 s on one H200.", "HSE06 electron–phonon couplings with the band edges in our DFT code (168 atoms): 147 s on one H100.", "DD-r²SCAN in our DFT code: both charges' relaxations, the points of both curves, and the searches for lower electronic states (168 atoms): 233 s on one H100.", "DD-r²SCAN relaxation of the perfect supercell, and band edges in the primitive cell, in our DFT code (168 atoms): 17 s on one H200.", "HISS in our DFT code: both charges' relaxations, the points of both curves, and the searches for lower electronic states (168 atoms): 229 s on one H100.", "HISS relaxation of the perfect supercell, and band edges in the primitive cell, in our DFT code (168 atoms): 37 s on one H200.", "r²SCAN in our DFT code: both charges' relaxations, the points of both curves, and the searches for lower electronic states (168 atoms): 2,571 s on 32 vCPUs (Intel Xeon).", "r²SCAN relaxation of the perfect supercell, and band edges in the primitive cell, in our DFT code (168 atoms): 12 s on 32 vCPUs (AMD EPYC)."]}